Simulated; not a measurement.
{"formula": "C2H8Mn2N2Se2", "space_group": "Pbca", "property": "electric field gradients and quadrupole couplings", "method": {"name": "r²SCAN+rVV10", "program": "dft", "known_error": "In our tests on 74 crystals, none a known magnet or with a U, 83 quadrupole couplings lay typically 10% from the measured ones, but small ones can be far off, and in four salts with nearly degenerate d orbitals Fe's Mössbauer splittings were mostly 1.6 to 3 times too large."}, "notes": ["The gradients are for atoms at rest. Vzz is the tensor's principal value of largest size. A coupling is the size of eQVzz/h, for the isotope's tabulated quadrupole moment Q (Stone, IAEA, INDC(NDS)-0833, 2021). A site's number counts its element's sites in the structure's order.", "The gradients are those of the magnetic state, whose order, uneven filling of the orbitals or slight distortion can give a site a gradient or an asymmetry that the structure's symmetry forbids. Where it makes a site's atoms differ, the largest is given. An NQR line leaves out the hyperfine field of that order, which would split it.", "Our tests had no ²H, and no ¹⁴N in a molecule. Where water or a CH₃, NH₃ or NH₄ group turns, a measured coupling is an average, and can be far smaller.", "The remaining notes are on the crystal's structure and ground state.", "A non-collinear magnetic order, of which none was calculated, may be lower.", "Without a U, the gap in r²SCAN+rVV10 of a compound with moments on an open d shell can be several times too narrow.", "r²SCAN+rVV10 can choose the wrong magnetic order, or give one to a crystal that really has none."], "structure": {"cell": {"a": 6.566, "b": 17.545, "c": 6.613}, "sites": [["N", "8c", 0.0159, 0.1071, 0.038], ["H", "8c", 0.0449, 0.1093, 0.1899], ["H", "8c", 0.0433, 0.0339, 0.7907], ["H", "8c", 0.1374, 0.617, 0.4765], ["H", "8c", 0.2267, 0.0201, 0.9823], ["Mn", "8c", 0.1572, 0.2031, 0.8866], ["C", "8c", 0.065, 0.0316, 0.9548], ["Se", "8c", 0.0275, 0.1747, 0.5381]], "relaxed_in": "r²SCAN+rVV10", "starting_structure": "a measured one from the Crystallography Open Database"}, "values": {"sites": {"N": {"Vzz_1e21_V_per_m2": -6.73, "asymmetry": 0.38, "isotope": "14N", "quadrupole_coupling_size_MHz": 3.33, "highest_NQR_line_MHz": 2.81}, "H1": {"Vzz_1e21_V_per_m2": 3.27, "asymmetry": 0.11, "isotope": "2H", "quadrupole_coupling_size_MHz": 0.226, "highest_NQR_line_MHz": 0.176}, "H2": {"Vzz_1e21_V_per_m2": 2.64, "asymmetry": 0.05, "isotope": "2H", "quadrupole_coupling_size_MHz": 0.182, "highest_NQR_line_MHz": 0.139}, "H3": {"Vzz_1e21_V_per_m2": 3.15, "asymmetry": 0.11, "isotope": "2H", "quadrupole_coupling_size_MHz": 0.218, "highest_NQR_line_MHz": 0.169}, "H4": {"Vzz_1e21_V_per_m2": 2.66, "asymmetry": 0.05, "isotope": "2H", "quadrupole_coupling_size_MHz": 0.184, "highest_NQR_line_MHz": 0.14}, "Mn": {"Vzz_1e21_V_per_m2": 1.77, "asymmetry": 0.49, "Vzz_axis": "at 38° to its shortest bond (to N)", "isotope": "55Mn", "quadrupole_coupling_size_MHz": 14.1, "highest_NQR_line_MHz": 4.06}, "C": {"Vzz_1e21_V_per_m2": 2.53, "asymmetry": 0.33}, "Se": {"Vzz_1e21_V_per_m2": 1.97, "asymmetry": 0.8}}}, "ground_state": {"method": "r²SCAN+rVV10", "program": "dft", "energy_above_hull_meV_per_atom": 59, "magnetic_order": "antiferromagnetic"}, "notes_on_the_results": {"notes": ["By Löwdin's projections, Mn's d orbitals hold 5.35 electrons, and dxy + dx²−y² − (dxz + dyz)/2 − dz² is +0.04, with z along the axis of Vzz. These counts move charge from anions to cations, so they compare only between sites with like neighbours, and to about 0.03 electron. A positive imbalance makes Vzz more positive, but uneven p orbitals, which aren't counted, often outweigh it."]}, "run_times": {"this_property": ["r²SCAN+rVV10 single point with electric field gradients (64 atoms, 60 k-points, spin-polarised): 1.9 min on 16 vCPUs (AMD EPYC).", "r²SCAN+rVV10 single point (64 atoms, 60 k-points, spin-polarised): 2.5 min on 16 vCPUs (AMD EPYC).", "Together these used 70 vCPU-minutes."]}}